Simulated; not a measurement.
{"formula": "Cs2AgCeCl6", "space_group": "Fm-3m", "property": "band gap", "method": {"name": "HSE06, without phonons or spin–orbit coupling", "program": "dft", "known_error": "We have no test on such magnets, and in our tests on 44 magnetic insulators of 3d metals HSE06 missed the measured gap by 0.7 eV on average."}, "notes": ["The remaining notes are on the crystal's structure and ground state.", "r²SCAN+U can choose the wrong magnetic order, or give one to a crystal that really has none."], "caution": "The crystal's structure or ground state is in some doubt; see the notes after the results.", "values": {"band_gap_eV": 4.74, "gap_type": "direct", "valence_top_at": "L", "conduction_bottom_at": "L", "least_direct_gap_eV": 4.74, "sizes_of_the_largest_moments_within_atomic_spheres_μB": {"Ce": 0.98}}, "structure": {"cell": {"a": 10.932}, "sites": [["Cs", "8c", 0.25, 0.25, 0.25], ["Ag", "4a", 0, 0, 0], ["Ce", "4b", 0.5, 0.5, 0.5], ["Cl", "24e", 0.249, 0, 0]], "relaxed_in": "r²SCAN+U (U = 1 eV on Ce)", "starting_structure": "a calculated one from the Materials Project"}, "ground_state": {"method": "r²SCAN+U", "program": "dft", "energy_above_hull_meV_per_atom": 4, "band_gap_eV": 2.09, "magnetic_order": "ferromagnetic", "kind_of_order_is_decided_in_this_method": false}, "notes_on_the_results": {"notes": ["Both edges belong to the majority spin.", "The valence bands are as high at W, to within 0.01 eV.", "The remaining notes are on the crystal's structure and ground state.", "The magnetic order is undecided, since the lowest states are too close to rank with confidence. The spins lie 7.7 Å or more apart and hardly couple, so they would be paramagnetic at all but the lowest temperatures."]}, "run_times": {"this_property": ["HSE06 single point with band energies (10 atoms, 3×3×3 k-mesh, bands at 3 k-points, spin-polarised): 1.7 min on 16 vCPUs (Intel Xeon)."]}}